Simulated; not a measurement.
{"formula": "Fe3Ni2", "space_group": "Pmna", "property": "relaxed structure and formation energy", "method": {"name": "r²SCAN", "program": "dft", "known_error": "On magnetic metals in our tests, it missed measured formation enthalpies by 0.08 eV per atom and volumes by 2% on average. Its competing phases and elements may have used any of our builds. Put on one zero, their energies agreed within 0.13 meV per atom in nine of ten, but about one magnetic run in fifty ended in another state."}, "notes": ["A learned potential took the relaxation's first steps, and DFT finished it. No distortion of lower symmetry was looked for, except any that an order of spins or orbitals brings, so the crystal may be unstable against one.", "The hull is built from a list of measured and predicted phases of these elements, in the same method. Most of those were relaxed by a learned potential and then loosely by DFT, which in a few left the potential's cell as it was.", "In our tests the cohesive energies of 22 transition metals missed by 0.4 eV per atom on average, and a compound carries its elements' errors in proportion.", "The states at the Fermi level are averaged over about 0.1 eV.", "A label such as Fe1 counts that element's sites, in the structure's order.", "The formation energy is relative to ferromagnetic bcc Fe and ferromagnetic fcc Ni.", "r²SCAN puts the magnetic metals Cr, Fe and Co too low in energy beside many of their compounds, so one that has been made can seem unstable, most of all where that element is among its competing phases. In our tests, the formation energies of CoSb, Co₂P, Zr₂Co, HfCo₂, FeGe, FeSi and Cr₃Si lay about 0.1 to 0.2 eV per atom above measured ones, but those of Pt's alloys with Cr or Fe (CrPt₃, FePt, FePt₃ and Fe₃Pt) lay about as far below.", "r²SCAN can give a metal moments that are too large, or that the real one lacks, and can choose the wrong order."], "structure": {"cell": {"a": 4.078, "b": 2.461, "c": 11.358}, "sites": [["Fe", "2a", 0, 0, 0], ["Fe", "4h", 0, 0.2977, 0.393], ["Ni", "4h", 0, 0.2768, 0.8055]], "relaxed_in": "r²SCAN", "before_relaxation": {"source": "a calculated one from the Alexandria database", "space_group": "Pmna", "cell": {"a": 4.067, "b": 2.477, "c": 11.475}, "sites": [["Fe", "2a", 0, 0, 0], ["Fe", "4h", 0, 0.2955, 0.3942], ["Ni", "4h", 0, 0.2733, 0.8051]]}}, "values": {"formation_energy_eV_per_atom": -0.012, "energy_above_hull_meV_per_atom": 77, "cohesive_energy_eV_per_atom": 4.67, "band_gap_eV": 0.0, "states_at_fermi_level_per_eV_per_atom": 0.62, "unenhanced_sommerfeld_coefficient_mJ_per_K2_per_mol_of_atoms": 1.47, "density_g_per_cm3": 8.3, "volume_Å3_per_atom": 11.4, "magnetic_order": "ferromagnetic", "kind_of_order_is_decided_in_this_method": true, "net_moment_μB_per_formula_unit": 9.79, "dimensions_of_bonding": 3, "is_polar": false, "nearest_neighbours_Å": {"Fe–Ni": 2.31, "Fe–Fe": 2.46}, "neighbours": {"Fe1": "4 Ni (2 at 2.31 and 2 at 2.84 Å) and 10 Fe (2 at 2.46, 4 at 2.48 and 4 at 2.94 Å)", "Fe2": "8 Fe at 2.46 to 2.94 Å and 6 Ni at 2.49 to 2.67 Å", "Ni": "8 Fe at 2.31 to 2.84 Å and 4 Ni (2 at 2.40 and 2 at 2.46 Å) [distorted anticuboctahedron]"}, "lowest_mixture_of_other_formulas": [{"formula": "FeNi", "space_group": "P4/mmm", "share_of_atoms": 0.743, "formation_energy_eV_per_atom": -0.105, "structure_is_from": "the Materials Project"}, {"formula": "Fe8Ni", "space_group": "I4/mmm", "share_of_atoms": 0.257, "formation_energy_eV_per_atom": -0.044, "structure_is_from": "Alexandria"}], "energy_above_that_mixture_meV_per_atom": 77}, "measured": ["Measured on Fe0.6Ni0.4 (alloy, Fm-3m): saturation moment per atom 1.8 μB (experimental value quoted from Swartzendruber et al.).", "Measured on Fe0.6Ni0.4 (alloy, Fm-3m): saturation moment per atom 1.673 μB (5 K, SQUID magnetometry)."], "notes_on_the_results": {"notes": ["Another structure of this formula, one from the Materials Project in space group P4/mmm, lies 59 meV per atom below the crystal. That structure has a formation energy of −0.070 eV per atom and 11.4 Å³ per atom, and is listed with 10 atoms in its primitive cell. On its own mesh of k-points, that structure's gap is zero in r²SCAN."]}, "run_times": {"relaxation_and_ground_state": ["The learned potential PET-OMat, first guess at the structure, which DFT may not use (10 atoms): 7 s on 4 vCPUs (AMD EPYC).", "r²SCAN single point, 11 runs (10 atoms): from 8 s (80 k-points, spin-polarised) to 23 s (336 k-points, spin-polarised, light settings) on 4 vCPUs (AMD EPYC), summing to 2.7 min.", "r²SCAN single point, 18 runs (spin-polarised): from 7 s (10 atoms, 280 k-points, light settings) to 25 s (10 atoms, 756 k-points) on 16 vCPUs (AMD EPYC), summing to 4.2 min.", "r²SCAN relaxation, 4 runs (spin-polarised): from 28 s to 37 s (both of those: 10 atoms, 336 k-points, 7 steps) on 16 vCPUs (AMD EPYC), summing to 2.1 min.", "r²SCAN single point with band energies (10 atoms, 756 k-points, bands at 348 k-points, spin-polarised): 32 s on 16 vCPUs (AMD EPYC).", "Together these used 2.0 vCPU-hours."]}}